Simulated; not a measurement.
{"conductor": "PtAl2 (fluorite)", "space_group": "Fm-3m (225)", "shape": "a free-standing wire along [100]", "atoms_in_the_bare_cut's_repeat": "Al4Pt2", "nominal_diameter_nm_at_r²SCAN's_lattice": 0.47, "series": ["The wires of PtAl2 (fluorite) along [100]"], "about": "The ballistic conductance counts the channels that are open along the current, with the atoms at rest. It's the most that this perfect periodic structure could pass, with ideal contacts, and isn't a resistivity: a real line conducts far less once it's longer than a mean free path, and roughness can scatter its surface's states most.", "method": "Plane-wave PAW DFT in VASP, in r²SCAN, PBEsol, RPBE and PBEsol+SOC, at 450 eV, with the datasets Al and Pt, about 11 Å of vacuum and no dipole correction. The structure is r²SCAN's, and in PBEsol and RPBE it's scaled evenly to that method's own bulk volume, without being relaxed again. PBEsol+SOC adds spin–orbit coupling to PBEsol's converged potential, without further self-consistency. The self-consistent run, which gives the work function, has a Gaussian smearing of 0.06 eV, and k-points that span 60 Å or more. In its fixed potential we took the bands and their slopes at 38 k-points in r²SCAN, on a mesh that is 10 times as fine near the Fermi level. Our own script then continued each level linearly across its cell of that mesh, found the chemical potential at 300 K, and averaged the number of open channels over the electrons' energies. The bulk's values are calculated likewise, along the same direction. The nominal diameter and cross-section are those of a cylinder that holds the conductor's atoms at the bulk's mean volume for an atom. The excess energy is at 0 K, over as much of the bulk crystal as its atoms make. 1 fΩ m² is 10⁻¹⁵ Ω m², and one quantum is 77.5 µS.", "structure_found_by": "Of the round cuts of about this diameter through the crystal, we took the one that breaks the fewest bonds for its girth and keeps near the formula, by a count of bonds and not by DFT. It keeps r²SCAN's bulk lattice along its axis, in the shortest repeat. PBEsol relaxed all its atoms, both as cut and from a shaken start with no symmetry. The shaken one ended no lower, to within 4 meV, so r²SCAN then relaxed the other. Longer repeats and other packings weren't searched, so it needn't be the lowest form, and a real wire might reconstruct or break up. r²SCAN's relaxation has 0.1 eV of smearing, and k-points that span 80 Å or more. With those it also tried a start with parallel moments and one with mixed signs. No moment of 0.1 μB stayed that lowers the cell by 3 meV, so the final runs start with no spin. r²SCAN was also searched again with its final run's settings, from parallel and mixed moments, and the lowest settled state is taken if it's over 3 meV lower, in that method alone and with no further relaxation.", "tests": "Our sums gave free electrons' exact conductance within 1% in one, two and three dimensions, but they can miscount at a node or a small gap, usually upwards, unless the mesh there is very fine. Several metals' bulk conductances are within about 1% of those that a second code, our DFT code, gave by another method, and CoSi's and CuAl2's within 3%. A finer mesh moved most tested bulks' by at most about 1%. In six wires, of Cu, Ru, Mo, NiAl, CoSi and NbAs, a cutoff of 600 eV, 5 Å more vacuum or denser k-points in the self-consistent run moved r²SCAN's conductance by at most 1.3%, its excess energy by 0.2% and its work function by 0.09 eV (2%). Two other settings matter more. ", "lab_check": "The conductance hasn't been checked against measurements. The work functions missed our check, on 24 clean faces of ten elements, in films of 1.5 nm or more, against Derry, Kern and Worth's recommended values (as arXiv:1902.07811 quotes them). On average r²SCAN's were 0.28 eV (5.9%) off, PBEsol's 0.20 eV (4.2%) and RPBE's 0.41 eV (8.7%), mostly too low, where our mark was 5%. Their changes between faces were 38 to 43% off, against a mark of 35%, though about 89% had the right sign.", "doubts": ["Some of these results are doubtful; see the notes after them."], "results": {"r²SCAN": {"ballistic_conductance_along": {"[100]": {"in_quanta_of_2e2_over_h": 1.96, "per_area_of_the_cross_section_per_fOhm_m2": 0.874, "the_bulk's_per_fOhm_m2": 0.921, "over_the_bulk's": 0.948, "quanta_with_the_chemical_potential_shifted_by_eV": {"-0.2": 1.02, "-0.1": 1.43, "+0.1": 1.61, "+0.2": 1.03}, "conductivity_over_the_bulk's_if_all_states_had_one_lifetime": 0.575}}, "density_of_states_at_the_chemical_potential_per_eV_and_atom_of_the_conductor": 0.455, "the_bulk's_density_of_states": 0.376, "work_function_eV": 4.37, "excess_energy_eV_per_atom": 1.551, "excess_energy_per_nominal_surface_J_m2": 1.71}, "PBEsol": {"lengths_scaled_by": 0.9993, "ballistic_conductance_along": {"[100]": {"in_quanta_of_2e2_over_h": 1.97, "per_area_of_the_cross_section_per_fOhm_m2": 0.879, "the_bulk's_per_fOhm_m2": 0.922, "over_the_bulk's": 0.953, "quanta_with_the_chemical_potential_shifted_by_eV": {"-0.2": 1.02, "-0.1": 1.46, "+0.1": 1.77, "+0.2": 1.07}, "conductivity_over_the_bulk's_if_all_states_had_one_lifetime": 0.617}}, "density_of_states_at_the_chemical_potential_per_eV_and_atom_of_the_conductor": 0.447, "the_bulk's_density_of_states": 0.392, "work_function_eV": 4.35, "excess_energy_eV_per_atom": 1.567, "excess_energy_per_nominal_surface_J_m2": 1.73}, "RPBE": {"lengths_scaled_by": 1.0129, "ballistic_conductance_along": {"[100]": {"in_quanta_of_2e2_over_h": 1.97, "per_area_of_the_cross_section_per_fOhm_m2": 0.853, "the_bulk's_per_fOhm_m2": 0.899, "over_the_bulk's": 0.949, "quanta_with_the_chemical_potential_shifted_by_eV": {"-0.2": 1.01, "-0.1": 1.38, "+0.1": 1.9, "+0.2": 1.18}, "conductivity_over_the_bulk's_if_all_states_had_one_lifetime": 0.656}}, "density_of_states_at_the_chemical_potential_per_eV_and_atom_of_the_conductor": 0.448, "the_bulk's_density_of_states": 0.403, "work_function_eV": 4.21, "excess_energy_eV_per_atom": 1.253, "excess_energy_per_nominal_surface_J_m2": 1.35}, "PBEsol+SOC": {"lengths_scaled_by": 0.9993, "ballistic_conductance_along": {"[100]": {"in_quanta_of_2e2_over_h": 1.2, "per_area_of_the_cross_section_per_fOhm_m2": 0.536, "the_bulk's_per_fOhm_m2": 0.869, "over_the_bulk's": 0.616, "quanta_with_the_chemical_potential_shifted_by_eV": {"-0.2": 1.01, "-0.1": 1.35, "+0.1": 1.61, "+0.2": 1.05}, "conductivity_over_the_bulk's_if_all_states_had_one_lifetime": 0.304}}, "gap_eV": 0.04, "density_of_states_at_the_chemical_potential_per_eV_and_atom_of_the_conductor": 0.434, "the_bulk's_density_of_states": 0.395}}, "agreement_on_the_conductance_per_area": {"[100]": {"range_across_methods_as_percent_of_their_mean": 44, "it_is": "below the bulk's in every method"}}, "inside_the_wire": {"about": "In r²SCAN. The shares of the conductance along [100] weigh each state by its projections on the atoms' spheres, which favour d orbitals.", "a_bond_joins_atoms_of_the_ideal_cut_within_A": 3.07, "percent_of_the_bulk's_bonds_lost": 50, "mean_change_in_a_bond's_length_percent": -3.3, "widest_distance_across_between_nuclei_A": 2.9, "percent_of_atoms_that_lost_a_bond": 100, "percent_of_the_conductance_on_those": 100}, "structure_in_r²SCAN": {"repeat_A": [[5.9, 0.0, 0.0]], "currents'_directions": {"[100]": [1.0, 0.0, 0.0]}, "atoms_A": [["Pt", 0.0, 2.598, 5.162], ["Al", 4.425, 4.517, 5.045], ["Al", 1.475, 4.517, 5.045], ["Al", 4.424, 2.483, 7.08], ["Al", 1.476, 2.483, 7.08], ["Pt", 2.95, 4.401, 6.962]]}, "notes_on_the_results": {"doubts": ["In PBEsol+SOC it has a gap, so only thermal carriers conduct, and their number is very unsure, as these functionals usually underestimate gaps. The work function is then counted from within that gap."]}, "run_times": ["r²SCAN relaxation of a bulk crystal, in VASP, 2 runs (3 atoms): 27 to 54 s each on 16 vCPUs (Intel Xeon).", "r²SCAN bands of a bulk crystal, in VASP (3 atoms): 103 s on 32 vCPUs (Intel Xeon).", "PBEsol relaxation of a bulk crystal, in VASP, 2 runs (3 atoms): 10 to 24 s each on 16 vCPUs (Intel Xeon).", "PBEsol bands of a bulk crystal, in VASP (3 atoms): 41 s on 32 vCPUs (AMD EPYC).", "RPBE relaxation of a bulk crystal, in VASP, 2 runs (3 atoms): 9 to 19 s each on 16 vCPUs (AMD EPYC, Intel Xeon).", "RPBE bands of a bulk crystal, in VASP (3 atoms): 67 s on 32 vCPUs (AMD EPYC).", "PBEsol bands with spin–orbit coupling of a bulk crystal, in VASP (3 atoms): 295 s on 32 vCPUs (Intel Xeon).", "PBEsol relaxation of a wire, in VASP, 2 runs (6 atoms): 57 to 58 s each on 16 vCPUs (AMD EPYC).", "r²SCAN relaxation of a wire, in VASP (6 atoms): 99 s on 16 vCPUs (Intel Xeon).", "r²SCAN single point of a wire, in VASP, 4 runs (6 atoms): 137 to 415 s each on 16 vCPUs (AMD EPYC, Intel Xeon).", "r²SCAN bands of a wire, in VASP (6 atoms): 365 s on 16 vCPUs (Intel Xeon).", "r²SCAN single point of a bulk crystal, in VASP (3 atoms): 79 s on 16 vCPUs (AMD EPYC).", "PBEsol bands of a wire, in VASP (6 atoms): 136 s on 16 vCPUs (AMD EPYC).", "PBEsol single point of a bulk crystal, in VASP (3 atoms): 28 s on 16 vCPUs (AMD EPYC).", "RPBE bands of a wire, in VASP (6 atoms): 115 s on 16 vCPUs (AMD EPYC).", "RPBE single point of a bulk crystal, in VASP (3 atoms): 34 s on 16 vCPUs (Intel Xeon).", "PBEsol bands with spin–orbit coupling of a wire, in VASP (6 atoms): 550 s on 16 vCPUs (AMD EPYC)."]}